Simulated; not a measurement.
{"formula": "IrInSn2", "space_group": "Cmcm", "property": "Mössbauer parameters", "of": {"nucleus": "119Sn"}, "method": {"name": "r²SCAN", "program": "dft", "known_error": "In our tests its isomer shifts missed 27 measured ones by 0.12 mm/s on average, and its splittings were typically a quarter off, and too large for tin(II)."}, "notes": ["The parameters are for atoms at rest. Velocities are for the γ ray of 23.87 keV. The splitting has the sign of eQVzz, for the excited level's tabulated quadrupole moment Q of −132 mb (Stone, IAEA, INDC(NDS)-0833, 2021).", "The isomer shift is against CaSnO₃ or SnO₂, from the density at the nucleus by a straight line that is fitted to the measured shifts of 27 sites. How well it ranks similar crystals hasn't been tested.", "Spin–orbit coupling is left out, which can move the gradients at and beside Ir, In and Sn. In our tests it moved some heavy elements' by next to nothing, and Bi's in Bi₂Se₃ by over half.", "The remaining notes are on the crystal's structure and ground state.", "r²SCAN puts grey tin, the reference for Sn, about 0.1 eV per atom too far below white tin, the metal (against the real difference in Mehl et al., arXiv:2010.07168). So a metal's formation energy can be about 0.1 eV too high for each Sn atom, as our fit to measured intermetallics also finds, with a wide scatter. That changes its energy above the hull only where elemental Sn is a competing phase."], "values": {"sites": {"Sn": {"isomer_shift_mm_per_s": 1.97, "quadrupole_splitting_mm_per_s": -0.67, "Vzz_1e21_V_per_m2": 8.05, "asymmetry": 0.01, "Vzz_axis": "at 82° to its shortest bond (to Ir)"}}}, "structure": {"cell": {"a": 4.207, "b": 9.622, "c": 8.501}, "sites": [["Ir", "4c", 0, 0.2153, 0.25], ["In", "4c", 0, 0.9261, 0.25], ["Sn", "8f", 0, 0.357, 0.5496]], "relaxed_in": "r²SCAN", "starting_structure": "a calculated one from the Alexandria database"}, "ground_state": {"method": "r²SCAN", "program": "dft", "energy_above_hull_meV_per_atom": 129, "magnetic_order": "none"}, "notes_on_the_results": {"notes": ["By Löwdin's projections, Sn's valence shell holds 1.38 s and 2.58 p electrons, of which the p orbital along the axis of Vzz holds 0.81 electrons, and the two across it 0.89 each on average. These counts move charge from anions to cations, so they compare only between sites with like neighbours, and to about 0.03 electron. In our tests an imbalance of under 0.2 electron followed the gradient poorly. In a few test crystals an s electron was worth about +3.6 mm/s of shift, and a p electron −0.4."]}, "run_times": {"this_property": ["r²SCAN single point with electric field gradients, 2 runs (8 atoms): 9 s (1,080 k-points) and 18 s (2,520 k-points) on 16 vCPUs (AMD EPYC).", "r²SCAN single point (8 atoms, 576 k-points): 31 s on 4 vCPUs (AMD EPYC).", "Together these used 9.3 vCPU-minutes."]}}